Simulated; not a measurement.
{"formula": "BaSr(O2)2", "space_group": "C2/m", "property": "surface energy and band edges", "of": {"face": "(1 0 0)", "termination": "2 O, with BaSr at 0.72 Å beneath it as cut"}, "method": {"name": "r²SCAN on a slab, with HSE06 for the band edges that are marked so", "program": "dft", "known_error": "In our tests on ten faces, ionisation energies were on average 0.4 eV off in HSE06 and 0.8 in r²SCAN, and up to 1.1 and 1.7 too low (MgO), and seven faces' affinities 0.3 and 0.4 eV off on average, and up to 0.9 and 1.2; the surface energy is untested."}, "notes": ["The cut breaks 7.2 Ba–O (2.65 Å) and 7.2 Sr–O (2.60 Å) bonds per nm², for the two new faces together.", "The slab is bare and stoichiometric. A learned potential (PET-OMat) chose its cut and starting positions, from which r²SCAN relaxed it, with its middle held. A reconstruction may have been missed.", "The remaining notes are on the crystal's structure and ground state.", "The gap in r²SCAN is typically 20 to 30% too narrow, by our tests."], "values": {"surface_energy_J_per_m2": 0.33, "ionisation_energy_eV": 4.83, "electron_affinity_eV": 1.33, "ionisation_energy_hse06_eV": 5.66, "electron_affinity_hse06_eV": 0.95, "gap_at_face_eV": 3.5, "tensile_surface_stress_averaged_over_directions_N_per_m": 1.3, "outer_atoms_move_out_from_slab_middle_A": {"O": {"least": -0.1, "greatest": 0.09}}}, "structure": {"cell": {"a": 6.689, "b": 5.196, "c": 5.378, "beta": 91.02}, "sites": [["Ba", "2a", 0, 0, 0], ["Sr", "2d", 0, 0.5, 0.5], ["O", "4i", 0.1111, 0, 0.4974], ["O", "4i", 0.3957, 0, 0.044]], "relaxed_in": "r²SCAN", "starting_structure": "a calculated one from the Open Quantum Materials Database", "slab": {"atoms": 42, "thickness_A": 23.4, "surface_cell": {"a": 5.2, "b": 5.38, "gamma": 90.0}}}, "ground_state": {"method": "r²SCAN", "program": "dft", "energy_above_hull_meV_per_atom": 37, "magnetic_order": "none"}, "run_times": {"this_property": ["The learned potential PET-OMat, first guess at the structure, which DFT may not use (6 atoms): 10 s on 4 vCPUs (AMD EPYC).", "The learned potential PET-OMat, screening and relaxations of candidate slabs, 3 runs (at most 128 atoms): from 65 s (1 face) to 10 min (14 faces) on 16 vCPUs (AMD EPYC), summing to 13 min.", "r²SCAN relaxation in a fixed cell, 6 runs (cell with vacuum): from 12 s (30 atoms, 9 k-points, 5 steps) to 18 s (24 atoms, 16 k-points, 7 steps) on 16 vCPUs (AMD EPYC), summing to 90 s.", "r²SCAN single point, 11 runs: from 6 s (6 atoms, 128 k-points) to 41 s (30 atoms, 16 k-points, cell with vacuum) on 4 vCPUs (AMD EPYC), summing to 3.2 min.", "r²SCAN single point, 2 runs (42 atoms, cell with vacuum): 15 s (12 k-points) and 19 s (16 k-points) on 16 vCPUs (AMD EPYC).", "r²SCAN single point with band energies, 3 runs (cell with vacuum): from 20 s (24 atoms, 25 k-points, bands at 34 k-points) to 49 s (42 atoms, 16 k-points, bands at 28 k-points) on 16 vCPUs (AMD EPYC), summing to 1.8 min.", "r²SCAN single point with band energies (6 atoms, 75 k-points, bands at 1 k-point): 5 s on 4 vCPUs (AMD EPYC).", "HSE06 single point with band energies (6 atoms, 75 k-points, bands at 5 k-points): 9 s on 16 vCPUs (AMD EPYC).", "HSE06 single point, 3 runs (cell with vacuum): from 15 s (18 atoms, 9 k-points) to 24 s (30 atoms, 9 k-points) on 16 vCPUs (AMD EPYC), summing to 60 s.", "Together these used 5.1 vCPU-hours.", "These runs were for 3 cuts of its faces together."]}}